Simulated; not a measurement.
{"formula": "Ba2SiO4", "space_group": "Pnma", "property": "an insulator's gap by GW with its levels iterated, and r²SCAN's screening held", "method": {"name": "evGW₀, starting from the crystal as relaxed in r²SCAN", "program": "VASP 6.6.1; our DFT code", "as_run": ["evGW₀, by VASP on top of our DFT code's G₀W₀, on the structure that r²SCAN relaxed in our DFT code, without spin–orbit coupling or phonons. The levels in G are iterated, while the orbitals and the screening stay r²SCAN's."], "by_quantity": ["band gap, least direct gap: evGW₀"], "in_general": "The quasiparticle levels are put back into the Green's function until they reproduce themselves, while the orbitals and the screening stay r²SCAN's. That suits s and p semiconductors, and fails where r²SCAN's bands are poor. Spin–orbit coupling and phonons are left out. On nine simple solids it missed measured gaps, with phonons' effect removed, by 0.1 eV on average and 0.4 at worst. Our DFT code calculates the first step and VASP the further cycles. Our own scripts extrapolate the first step in plane waves and k-points, add the cycles' change, and interpolate onto denser bands."}, "notes": ["evGW₀, by VASP on top of our DFT code's G₀W₀, on the structure that r²SCAN relaxed in our DFT code, without spin–orbit coupling or phonons. The levels in G are iterated, while the orbitals and the screening stay r²SCAN's."], "caution": "Some of these results are doubtful; see the notes after them.", "values": {"band_gap_by_evGW₀_in_eV": 7.78, "least_direct_gap_by_evGW₀_in_eV": 7.78}, "structure": {"cell": {"a": 7.521, "b": 5.802, "c": 10.257}, "sites": [["Ba", "4c", 0.0086, 0.25, 0.1943], ["Ba", "4c", 0.3389, 0.25, 0.9155], ["Si", "4c", 0.272, 0.25, 0.5794], ["O", "4c", 0.194, 0.25, 0.4291], ["O", "4c", 0.4886, 0.25, 0.584], ["O", "8d", 0.1929, 0.0189, 0.6499]], "relaxed_in": "r²SCAN", "starting_structure": "a calculated one from the Materials Project"}, "notes_on_the_results": {"notes": ["Band gap by evGW₀: 7.78 eV, direct, at Γ. Other k-points, in another valley or along a flat band, lie so near an edge in energy that whether the gap is direct is too close to tell.", "Between the two edge states r²SCAN gives a gap of 5.40 eV, one step of GW from it gives 7.47 and evGW₀ gives 7.78.", "One step keeps only the share Z of the correction, 0.78 at the top and 0.85 at the bottom, and iterating the levels restores part of the rest.", "Convergence: the first step is our DFT code's, extrapolated in its k-mesh and basis, with a remainder that is fitted to higher cutoffs in small cells. What the cycles add to it is VASP's, on 4 k-points with the screening cut off at 100 eV. The numerical error is about ±0.13 eV, its largest part from the first step's extrapolations."], "on_the_method": {"caveats": ["The numerical error is about ±0.13 eV, its largest part from the first step's extrapolations."], "uncertainty_of_the_calculation": {"band gap": "0.13 eV"}}}, "run_times": {"this_calculation": ["Our DFT code, G₀W₀@r²SCAN quasiparticle energies with their ground state, 4 runs (28 atoms): from 71 s (2 k-points, 1,190 bands, 105 eV screening cutoff) to 11 min (16 k-points, 1,112 bands, 100 eV screening cutoff) on 16 vCPUs, summing to 27 min.", "Our DFT code, G₀W₀@r²SCAN quasiparticle energies with their ground state (28 atoms, 2 k-points, 1,112 bands, 100 eV screening cutoff): 3.6 min on 4 vCPUs (Intel Xeon).", "Our DFT code, G₀W₀@r²SCAN quasiparticle energies with their ground state (28 atoms, 2 k-points, 4,357 bands, 260 eV screening cutoff): 13 min on 60 vCPUs (AMD EPYC).", "Our DFT code, r²SCAN single point with band energies (28 atoms, 24 k-points, bands at 2 k-points): 43 s on 4 vCPUs (Intel Xeon)."]}}